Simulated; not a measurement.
{"formula": "Mo5Fe", "space_group": "Cmmm", "property": "relaxed structure and formation energy", "method": {"name": "r²SCAN", "program": "dft", "known_error": "On magnetic metals in our tests, it missed measured formation enthalpies by 0.08 eV per atom and volumes by 2% on average. Its competing phases and elements may have used any of our builds. Put on one zero, their energies agreed within 0.13 meV per atom in nine of ten, but about one magnetic run in fifty ended in another state."}, "notes": ["A learned potential took the relaxation's first steps, and DFT finished it. No distortion of lower symmetry was looked for, except any that an order of spins or orbitals brings, so the crystal may be unstable against one.", "The hull is built from a list of measured and predicted phases of these elements, in the same method. Most of those were relaxed by a learned potential and then loosely by DFT, which in a few left the potential's cell as it was.", "In our tests the cohesive energies of 22 transition metals missed by 0.4 eV per atom on average, and a compound carries its elements' errors in proportion.", "The states at the Fermi level are averaged over about 0.1 eV.", "A label such as Mo1 counts that element's sites, in the structure's order.", "The formation energy is relative to bcc Mo and ferromagnetic bcc Fe.", "Our list of phases has no other structure of this formula, so none was compared.", "r²SCAN puts the magnetic metals Cr, Fe and Co too low in energy beside many of their compounds, so one that has been made can seem unstable, most of all where that element is among its competing phases. In our tests, the formation energies of CoSb, Co₂P, Zr₂Co, HfCo₂, FeGe, FeSi and Cr₃Si lay about 0.1 to 0.2 eV per atom above measured ones, but those of Pt's alloys with Cr or Fe (CrPt₃, FePt, FePt₃ and Fe₃Pt) lay about as far below.", "r²SCAN can give a metal moments that are too large, or that the real one lacks, and can choose the wrong order."], "values": {"formation_energy_eV_per_atom": 0.099, "energy_above_hull_meV_per_atom": 99, "cohesive_energy_eV_per_atom": 5.37, "band_gap_eV": 0.0, "states_at_fermi_level_per_eV_per_atom": 0.64, "unenhanced_sommerfeld_coefficient_mJ_per_K2_per_mol_of_atoms": 1.51, "density_g_per_cm3": 9.82, "volume_Å3_per_atom": 15.1, "magnetic_order": "antiferromagnetic", "kind_of_order_is_decided_in_this_method": true, "net_moment_μB_per_formula_unit": 0.0, "dimensions_of_bonding": 3, "is_polar": false, "nearest_neighbours_Å": {"Mo–Mo": 2.67, "Mo–Fe": 2.69}, "neighbours": {"Mo1": "10 Mo (4 at 2.67, 4 at 3.09 and 2 at 3.15 Å) and 4 Fe at 2.69 Å", "Mo2": "12 Mo (8 at 2.67 to 2.77 and 4 at 3.14 to 3.15 Å) and 2 Fe at 3.07 Å", "Mo3": "2 Fe at 2.69 Å and 12 Mo (6 at 2.69 to 2.73 and 6 at 3.09 to 3.15 Å)", "Fe": "12 Mo (8 at 2.69 and 4 at 3.07 Å) and 2 Fe at 3.15 Å"}, "lowest_mixture_of_other_formulas": [{"formula": "Mo", "share_of_atoms": 0.833}, {"formula": "Fe", "share_of_atoms": 0.167}], "energy_above_that_mixture_meV_per_atom": 99}, "structure": {"cell": {"a": 3.149, "b": 13.156, "c": 4.374}, "sites": [["Mo", "2a", 0, 0, 0], ["Mo", "4i", 0, 0.3366, 0], ["Mo", "4j", 0, 0.1654, 0.5], ["Fe", "2c", 0.5, 0, 0.5]], "relaxed_in": "r²SCAN", "before_relaxation": {"source": "a calculated one from the Alexandria database", "space_group": "Cmmm", "cell": {"a": 3.173, "b": 13.147, "c": 4.393}, "sites": [["Mo", "2a", 0, 0, 0], ["Mo", "4i", 0, 0.3362, 0], ["Mo", "4j", 0, 0.1647, 0.5], ["Fe", "2c", 0.5, 0, 0.5]]}}, "run_times": {"relaxation_and_ground_state": ["The learned potential PET-OMat, first guess at the structure, which DFT may not use (6 atoms): 7 s on 4 vCPUs (AMD EPYC).", "r²SCAN single point, 9 runs: from 6 s (6 atoms, 144 k-points, spin-polarised) to 43 s (6 atoms, 972 k-points, spin-polarised) on 4 vCPUs (Intel Xeon), summing to 3.0 min.", "r²SCAN single point, 5 runs (spin-polarised): from 17 s (12 atoms, 486 k-points) to 44 s (24 atoms, 100 k-points, light settings) on 16 vCPUs (Intel Xeon), summing to 2.5 min.", "r²SCAN relaxation, 4 runs (spin-polarised): from 23 s (12 atoms, 486 k-points, 5 steps) to 36 s (12 atoms, 192 k-points, 6 steps) on 16 vCPUs (Intel Xeon), summing to 1.9 min.", "r²SCAN single point with band energies (12 atoms, 486 k-points, bands at 219 k-points, spin-polarised): 43 s on 16 vCPUs (Intel Xeon).", "Together these used 94 vCPU-minutes."]}}